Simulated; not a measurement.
{"fragment": "CCHCHCC", "formula": "C5H2", "face": "CoAl(110)", "about": "Part of a network of reactions for the thermal atomic layer deposition of CoAl on itself. The slab was cut from the crystal at rev-vdW-DF2's lattice (a = 2.839 Å), and is 6.2 Å thick, with its lowest 50% of atoms held and Al and Co outermost. It's the face that NiAl and RhAl have lowest in rev-vdW-DF2, and its surface energy is 5% above that of CoAl's own lowest, (210), at the middle of the film's range of chemical potentials. In rev-vdW-DF2's tests of this slab with Cl, CO and an adatom, a finer k-mesh than the energies' moved an energy of adsorption by up to 0.02 eV (0.8%), a wider cell (where the site was the same) by 0.006 eV (0.3%), and more held layers by 0.04 eV (1.9%), where the percentages are of those energies' mean size. The clean slab has no moment in rev-vdW-DF2, but r²SCAN+rVV10 has a magnetic state that is 41 meV an atom lower, which isn't used.", "method": "Plane-wave PAW DFT. rev-vdW-DF2 made the structures and vibrations, from starts that learned potentials proposed, and r²SCAN+rVV10, optB88-vdW and RPBE are single points on those structures. optB88-vdW is close kin to rev-vdW-DF2, so their agreement shows little, and RPBE has no dispersion, so it binds large fragments too weakly. A star marks what is adsorbed. Each fragment is alone in its cell on a clean face, where a film that grows is crowded and rough. Energies are electronic, with no zero-point energy unless they say so. The slab is Al32Co32, with its lowest 32 atoms held, in a cell of 0.91 nm² by 22.5 Å, with a dipole correction. Its k-mesh is 2×2 shifted for structures and 3×3 shifted for energies, which are extrapolated from a Gaussian smearing of 0.2 eV. Each energy had a search for lower electronic states. rev-vdW-DF2's also tested for a magnet, and the other methods have spin only where it found one. Free molecules and solids were relaxed in rev-vdW-DF2 too, in cells and meshes of their own, and each method has one cutoff for them and the slab. Atoms count as bonded within 1.22 times the sum of their covalent radii plus 0.1 Å, and hollows of different stacking aren't told apart. Wavenumbers are with the slab held still, so by the reduced mass the stretch of a bond to one of its atoms is too low, by up to about half where that atom is much the lighter.", "search": "The learned potential PET-MAD relaxed 112 starts, which were made by docking it at random sites. It then tried 96 changes to the lowest. Another learned potential relaxed 144 more starts. DFT relaxed 5 of the proposed structures.", "known_errors": ["Against 9 binding energies of H, O and small molecules on Ru, Rh and Ir, derived from measurements, the mean absolute error was 0.33 eV (29% of the mean size) in rev-vdW-DF2, 0.49 (43%) in r²SCAN+rVV10, 0.33 (29%) in optB88-vdW and 0.29 (25%) in RPBE. In rev-vdW-DF2, all of them were too strong. RPBE's error is mostly that of NH₃ and two alkanes, which it binds too weakly or not at all. In rev-vdW-DF2, 7 differences between them of over 0.2 eV (0.61 on average) were 25% off, and 100% had the right sign. So rev-vdW-DF2 missed our pass mark (0.2 eV and 25%, with differences under 50% off and 85% right in sign). Trends between faces are barely tested. No measured case had a halogen, a precursor or a large ligand, or was on Mo or a compound.", "A random 75 early fragments were searched again, about three times as hard and from another seed. In rev-vdW-DF2 that found a state over 0.1 eV lower (3% of a mean formation energy) in 6 of them, by at most 0.8 eV. The larger ones among them had had about 50 to 65 starts on PET-MAD, where later ones have 112."], "first_starts_that_became_something_else_on_PET-MAD": {"CHCCHCC*": 5, "cyclo[CCCCHCH]*": 2, "CCCHCC* + H*": 1}, "formation_energy_eV": {"reaction": "5 CH4(g) → CCHCHCC* + 9 H2(g)", "rev-vdW-DF2": 5.8, "r²SCAN+rVV10": 6.41, "optB88-vdW": 5.86, "RPBE": 7.22, "range": "1.42 eV, 22% of their mean size (0.61 eV without RPBE)", "signs": "agree"}, "in_rev-vdW-DF2": {"bonded": "C to 2 Al and 2 Co (×2); C to 1 Co", "bonds_to_the_slab_Å": {"C1–Co(s)": [1.78, 2.14], "C1–Al(s)": [2.43, 2.43], "C2–Co(s)": [2.07], "C7–Co(s)": [1.79, 1.96], "C7–Al(s)": [2.41, 2.42]}, "own_bonds_Å": {"C1–C2": 1.3, "C2–C3": 1.38, "C3–H4": 1.09, "C3–C5": 1.39, "C5–H6": 1.09, "C5–C7": 1.42}, "bader_charge_e": -1.64, "bader_charges_e": {"C1": -0.68, "C2": -0.32, "C3": 0.06, "H4": 0.06, "C5": -0.01, "H6": 0.05, "C7": -0.8}, "work_function_eV": {"clean": 5.0, "with_it": 4.44}, "d_band_centre_of_the_bonded_atoms_when_clean_eV": -0.72, "largest_move_of_a_slab_atom_Å": 0.31, "wavenumbers_cm-1": "45 104 249 267 309 351 356 390 481 534 747 787 862 1023 1077 1174 1353 1397 1781 3061 3085", "poses_and_their_eV_above_it_on_the_structures_mesh": [["C to 2 Al and 2 Co (×2); C to 1 Co", 0.0], ["C to 1 Al and 2 Co (×3)", 0.22], ["C to 1 Al and 2 Co (×2); C to 1 Al and 1 Co", 0.24], ["C to 1 Al and 2 Co; C to 1 Al; C to 2 Al and 2 Co", 0.31]], "structure_Å": "C1 0.00 0.00 1.24; C2 -0.60 -0.85 2.02; C3 -1.12 -1.59 3.07; H4 -0.94 -1.33 4.12; C5 -1.89 -2.66 2.63; H6 -2.39 -3.36 3.30; C7 -1.97 -2.78 1.22; Al(s) -1.84 0.98 -0.01; Al(s) 1.54 -1.41 -0.01; Co(s) 0.64 0.90 -0.16; Co(s) -1.04 -1.47 0.10; Al(s) -3.52 -1.37 0.02; Al(s) -0.12 -3.77 0.02; Co(s) -2.60 -3.68 -0.19"}, "run_times": ["a search for a fragment's poses with the learned potential PET-MAD (71 atoms): 584 s on 16 vCPUs (AMD EPYC).", "relaxations with a learned potential, and not DFT (71 atoms): 17 s on one shared H100.", "rev-vdW-DF2 relaxation of a slab, 6 runs (64 to 71 atoms): 17 to 97 s each on 16 vCPUs (AMD EPYC, Intel Xeon).", "rev-vdW-DF2 single point on a slab, with a search for lower electronic states, 3 runs (64 to 71 atoms): 11 to 397 s each on 16 vCPUs (AMD EPYC).", "r²SCAN+rVV10 single point on a slab, with a search for lower electronic states, 2 runs (64 to 71 atoms): 62 to 110 s each on 16 vCPUs (AMD EPYC).", "optB88-vdW single point on a slab, with a search for lower electronic states, 2 runs (64 to 71 atoms): 23 to 38 s each on 16 vCPUs (AMD EPYC).", "RPBE single point on a slab, with a search for lower electronic states, 2 runs (64 to 71 atoms): 15 to 30 s each on 16 vCPUs (AMD EPYC).", "rev-vdW-DF2 force constants of an adsorbate by finite differences in the DFT code, 2 runs (71 atoms): 209 to 399 s each on 16 vCPUs (AMD EPYC)."]}